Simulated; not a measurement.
{"formula": "SrCl2", "space_group": "Fm-3m", "property": "the optical frequencies, with the atoms that move in each", "method": {"name": "lattice dynamics at Γ, starting from the crystal as relaxed in HSE06+D3", "program": "our DFT code", "run_in": "HSE06+D3", "as_run": ["Our DFT code calculated the vibrations at Γ by perturbation theory in HSE06+D3, for the relaxed crystal."], "in_general": "The harmonic frequencies at the zone centre of the primitive cell are calculated in the ground state's own method and magnetic order, for a metal or an insulator. They leave out the longitudinal shift, anharmonicity and the rest of the zone, so they can't show that a crystal is stable. Against 15 or more crystals' measurements, r²SCAN's and HSE06's highest frequency was typically 2 or 3% off, more if soft. Our DFT code gives the force constants, or VASP the forces on displaced atoms, from which our own scripts take them. The scripts impose the crystal's symmetry and the acoustic sum rule, and find the modes."}, "notes": ["Our DFT code calculated the vibrations at Γ by perturbation theory in HSE06+D3, for the relaxed crystal."], "values": {"lowest_optical_vibration_at_Γ_in_cm⁻¹": 148, "highest_vibration_at_Γ_without_the_longitudinal_shift_in_cm⁻¹": 191}, "structure": {"cell": {"a": 6.902}, "sites": [["Sr", "4a", 0, 0, 0], ["Cl", "8c", 0.25, 0.25, 0.25]], "relaxed_in": "HSE06+D3", "starting_structure": "a measured one from the Crystallography Open Database"}, "notes_on_the_results": {"notes": ["Optical vibrations at Γ in cm⁻¹, each with the element that has the largest share of its kinetic energy: 148 (×3, 55% Cl), 191 (×3, 100% Cl). In a polar crystal these are the transverse frequencies.", "Each element's frequency in cm⁻¹, if one of its atoms moved in every primitive cell, all in step, with the other atoms held, as a root mean square over sites and directions: Sr 99 and Cl 156. The root mean square of all the frequencies at Γ, with the three acoustic ones as zero, is 139 cm⁻¹."]}, "run_times": {"this_calculation": ["Our DFT code, HSE06+D3 DFPT Γ-point phonons with their ground state (3 atoms, 5×5×5 k-mesh): 80 s on 16 vCPUs (Intel Xeon)."]}}